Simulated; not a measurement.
{"formula": "C10H8Cl4N2Zn", "space_group": "P-1", "property": "refractive index and optical absorption", "method": {"name": "r²SCAN+rVV10 by independent particles, moved to HSE06's gap, without excitons, local fields, phonons or spin–orbit coupling", "program": "dft", "known_error": "In our tests on three crystals of molecules or rare-gas atoms the refractive index was 6 to 9% too high, partly because their relaxed cells are denser than the measured ones."}, "notes": ["Local fields, which are strong in a molecule or a molecular ion, would lower the index most along its bonds, and can halve the birefringence.", "The onsets rest on HSE06's gap, which is too narrow in such crystals, and leave out excitons, which lower a real edge and so take back much of that error, or reverse it. In our two tests, that gap lay 0.3 and 0.4 eV above the measured edge of absorption.", "The remaining notes are on the crystal's structure and ground state.", "In a crystal of molecules, the gap in r²SCAN+rVV10 was typically 35 to 45% narrower than by G₀W₀ in our tests."], "structure": {"cell": {"a": 7.224, "b": 7.682, "c": 12.985, "alpha": 84.97, "beta": 89.82, "gamma": 62.26}, "sites": [["N", "2i", 0.0651, 0.2217, 0.0893], ["N", "2i", 0.1431, 0.9869, 0.3192], ["H", "2i", 0.0693, 0.735, 0.2018], ["H", "2i", 0.157, 0.5257, 0.4702], ["H", "2i", 0.1727, 0.8636, 0.6512], ["H", "2i", 0.2407, 0.722, 0.8839], ["H", "2i", 0.2907, 0.1815, 0.8598], ["H", "2i", 0.3631, 0.1647, 0.051], ["H", "2i", 0.4596, 0.8195, 0.299], ["H", "2i", 0.4802, 0.513, 0.3905], ["Zn", "2i", 0.1335, 0.233, 0.2418], ["C", "2i", 0.029, 0.7525, 0.12], ["C", "2i", 0.0292, 0.1675, 0.5844], ["C", "2i", 0.0313, 0.0039, 0.6398], ["C", "2i", 0.1266, 0.7425, 0.9424], ["C", "2i", 0.1545, 0.6545, 0.4277], ["C", "2i", 0.1705, 0.204, 0.9147], ["C", "2i", 0.1771, 0.7293, 0.0468], ["C", "2i", 0.2117, 0.1931, 0.0197], ["C", "2i", 0.3227, 0.8174, 0.3318], ["C", "2i", 0.3333, 0.6481, 0.3846], ["Cl", "2i", 0.1477, 0.5179, 0.7031], ["Cl", "2i", 0.256, 0.1444, 0.5297], ["Cl", "2i", 0.4251, 0.6822, 0.0857], ["Cl", "2i", 0.4477, 0.2164, 0.2417]], "relaxed_in": "r²SCAN+rVV10", "starting_structure": "a measured one from the Crystallography Open Database"}, "values": {"refractive_index_at_long_wavelengths": 1.77, "electronic_permittivity": 3.15, "refractive_index_at_589_nm": 1.81, "refractive_index_at_589_nm_by_polarisation": {"at 26° from b": 1.67, "at 34° from c": 1.78, "at 19° from a": 1.98}, "birefringence_at_long_wavelengths": 0.274, "birefringence_at_589_nm": 0.303, "abbe_number": 26, "onset_of_direct_absorption_at_1_per_μm_eV": 4.67, "onset_above_band_gap_eV": 0.18, "onset_of_direct_absorption_at_10_per_μm_eV": 4.75, "direct_absorption_at_589_nm_per_μm": 0, "efficiency_of_an_ideal_solar_cell_0.5_μm_thick_by_direct_absorption_percent": 0.0}, "ground_state": {"method": "r²SCAN+rVV10", "program": "dft", "energy_above_hull_meV_per_atom": 294, "magnetic_order": "none"}, "notes_on_the_results": {"notes": ["Every transition is moved up by 0.86 eV, which makes the least direct gap 4.49 eV, as in HSE06. That is also its band gap.", "The transition across r²SCAN+rVV10's least direct gap, at Γ, is weak: its Kane energy 2|p|²/m is 0.05 eV, as a mean over polarisations. The first transition at that point whose mean Kane energy is 1 eV or more lies 0.39 eV higher.", "Some polarisation reaches 1 per μm at 4.56 eV, and at 4.81 eV all of them do, a spread of 0.25 eV. The first polarisation lies at 52° from a and the last at 24° from c, 81° apart.", "Up to 11 eV, the mean ε₂, smoothed by 0.1 eV, has 5 peaks, of which the lowest in energy and the most prominent are 4.1 at 5.8 eV, 2.2 at 7.0 eV, 1.9 at 8.1 eV and 3.0 at 10.4 eV."]}, "run_times": {"this_property": ["HSE06 single point with band energies (50 atoms, 12 k-points, bands at 6 k-points): 22 s on 32 vCPUs (AMD EPYC).", "r²SCAN+rVV10 single point with independent-particle optics (50 atoms, 32 k-points, 16-point k-mesh for the optics, 238 bands, k·p interpolation between the k-points): 44 s on 16 vCPUs (AMD EPYC).", "r²SCAN+rVV10 single point with independent-particle optics (50 atoms, 32 k-points, 1 k-point for the optics, 83 empty bands): 55 s on 16 vCPUs (AMD EPYC).", "Together these used 38 vCPU-minutes."]}}